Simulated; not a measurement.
{"formula": "Mn3(AsO4)(OH)4", "space_group": "Pnma", "property": "relaxed structure and formation energy", "method": {"name": "r²SCAN+U (U = 1.7 eV on Mn)", "program": "dft", "known_error": "On oxides and halides with a U in our tests, it missed measured formation enthalpies by 0.03 eV per atom and volumes by 1% on average. Its competing phases and elements may have used any of our builds. Put on one zero, their energies agreed within 0.13 meV per atom in nine of ten, but about one magnetic run in fifty ended in another state."}, "notes": ["The hull is built from a list of measured and predicted phases of these elements, in the same method. Most of those were relaxed by a learned potential and then loosely by DFT, which in a few left the potential's cell as it was.", "The energies of the metals with a U, and of O₂, F₂ and Cl₂, each have a shift that is fitted to measured formation enthalpies.", "The formation energy leaves out zero-point energy, which matters with so much hydrogen.", "A label such as Mn1 counts that element's sites, in the structure's order.", "Our list of phases has no other structure of this formula, so none was compared.", "In our tests on oxides of divalent Mn or Ni, the gap in r²SCAN with a U was mostly too narrow, by up to 1.8 eV.", "r²SCAN+U can choose the wrong magnetic order, or give one to a crystal that really has none."], "caution": "Some of these results are doubtful; see the notes after them.", "structure": {"cell": {"a": 9.513, "b": 13.084, "c": 5.371}, "sites": [["Mn", "4a", 0, 0, 0], ["Mn", "8d", 0.0228, 0.1305, 0.4849], ["H", "8d", 0.1762, 0.1357, 0.0505], ["H", "8d", 0.2003, 0.522, 0.6966], ["As", "4c", 0.3489, 0.25, 0.5247], ["O", "4c", 0.1707, 0.25, 0.5546], ["O", "4c", 0.3995, 0.25, 0.2206], ["O", "8d", 0.0901, 0.6441, 0.1708], ["O", "8d", 0.0991, 0.5053, 0.6883], ["O", "8d", 0.143, 0.0821, 0.1592]], "relaxed_in": "r²SCAN+U (U = 1.7 eV on Mn)", "before_relaxation": {"source": "a measured one from the Crystallography Open Database", "space_group": "Pnma", "cell": {"a": 9.483, "b": 13.03, "c": 5.339}, "sites": [["Mn", "4a", 0, 0, 0], ["Mn", "8d", 0.0205, 0.1302, 0.4831], ["H", "8d", 0.16, 0.128, 0.045], ["H", "8d", 0.185, 0.521, 0.698], ["As", "4c", 0.3457, 0.25, 0.5262], ["O", "4c", 0.1677, 0.25, 0.5548], ["O", "4c", 0.3968, 0.25, 0.2226], ["O", "8d", 0.0936, 0.6441, 0.1721], ["O", "8d", 0.0993, 0.5041, 0.6892], ["O", "8d", 0.1413, 0.0827, 0.158]]}}, "values": {"formation_energy_eV_per_atom": -1.621, "energy_above_hull_meV_per_atom": 0, "band_gap_eV": 1.62, "gap_is_direct": false, "least_direct_gap_eV": 1.65, "density_g_per_cm3": 3.69, "volume_Å3_per_atom": 10.44, "magnetic_order": "antiferromagnetic", "kind_of_order_is_decided_in_this_method": true, "net_moment_μB_per_formula_unit": 0.0, "dimensions_of_bonding": 3, "is_polar": false, "nearest_neighbours_Å": {"H–O": 0.97, "As–O": 1.69, "Mn–O": 1.92}, "neighbours": {"Mn1": "6 O (2 at 1.92, 2 at 1.93 and 2 at 2.27 Å) [MnO₆ octahedron, uneven bonds, angles 82 to 98°]", "Mn2": "6 O at 2.14 to 2.24 Å [MnO₆ octahedron, angles 74 to 107°]", "H1": "1 O at 0.97 Å, facing 1 O at 2.75 Å (O–H···O 117°, beyond van der Waals contact)", "H2": "1 O at 0.99 Å, facing 1 O at 1.70 Å (O–H···O 162°)", "As": "4 O (2 at 1.69 and 2 at 1.70 Å) [AsO₄ tetrahedron]", "O1, O2 and O3": "1 As at 1.69 to 1.70 Å and 2 Mn at 2.14 to 2.27 Å", "O4": "1 H at 0.99 Å and 3 Mn (1 at 1.92 and 2 at 2.21 Å)", "O5": "1 H at 0.97 Å and 2 Mn at 1.93 and 2.18 Å (Mn–O–Mn 98°)"}, "shortest_distances_of_other_pairs_Å": {"Mn–Mn": 3.12}, "lowest_mixture_of_other_formulas": [{"formula": "Mn2(AsO4)(OH)", "space_group": "Pnnm", "share_of_atoms": 0.562, "formation_energy_eV_per_atom": -1.751, "structure_is_from": "the Materials Project"}, {"formula": "MnO(OH)", "space_group": "P2_1/c", "share_of_atoms": 0.25, "formation_energy_eV_per_atom": -1.69, "structure_is_from": "the Materials Project"}, {"formula": "H2O", "space_group": "Cmc2_1", "share_of_atoms": 0.188, "formation_energy_eV_per_atom": -1.094, "structure_is_from": "the Materials Project"}], "energy_above_that_mixture_meV_per_atom": -8}, "measured": ["Measured at an unlisted temperature: a = 9.483 Å, b = 13.030 Å and c = 5.339 Å (Kolitsch, Acta Crystallographica E, 2001; COD 2200588). The relaxed volume is 1.3% larger. In the measured cell, the relaxed fractional coordinates put every atom but H within 0.04 Å of its measured place, and every H within 0.19 Å. A measured place of H is often rough, above all where it was found with X-rays, which hardly see H and put it too near the atom that it is bonded to.", "Measured: density 3.76 g/cm³ (flinkite, single crystal, calculated from X-ray cell).", "Measured: density 3.78 g/cm³ (flinkite).", "Measured: volume 10.31 Å³/atom (293 K, diffraction)."], "notes_on_the_results": {"notes": ["DFT reaches this structure both by itself and after a learned potential has taken the relaxation's first steps. No distortion of lower symmetry was looked for, except any that an order of spins or orbitals brings, so the crystal may be unstable against one.", "Through its 6 O, Mn1 shares edges with 4 Mn, and corners with 2 As. Through its 6 O, Mn2 shares edges with 4 Mn, and corners with 3 As. Through its 4 O, As shares corners with 8 Mn.", "The formation energy is relative to Mn's fitted energy, H₂ molecules, black As (not its usual form) and O₂'s fitted energy.", "The relaxed crystal is itself among the listed phases, one from the Materials Project, and the Materials Project or the COD lists a sample in its space group.", "Occupations of the d shells' natural orbitals, out of 1 for each spin, with U = 1.7 eV on Mn: Mn1, majority 1.00 × 2, 0.99, 0.98, 0.47 and minority 0.25, 0.13, 0.08, 0.05, 0.04; Mn2, majority 1.00 × 3, 0.99 × 2 and minority 0.09, 0.08, 0.03, 0.02 × 2.", "The electrons with a U may settle in several states, and this is the lowest that a search found in this cell.", "The band gap is indirect, from Γ to the zone-boundary point k = (0.5, 0, 0.5). The least direct gap lies at the zone-boundary point k = (0.5, 0.5, 0.5). Here k is in the reciprocal axes of the conventional cell."]}, "run_times": {"relaxation_and_ground_state": ["The learned potential PET-OMat, first guess at the structure, which DFT may not use (64 atoms): 12 s on 4 vCPUs (Intel Xeon).", "r²SCAN+U single point, 51 runs (spin-polarised): from 27 s (64 atoms, 8 k-points, light settings) to 2.6 min (64 atoms, 60 k-points) on 4 vCPUs, summing to 48 min.", "r²SCAN+U single point, 11 runs (64 atoms, 8 k-points, spin-polarised, light settings): 10 to 24 s each on 16 vCPUs, summing to 3.0 min.", "r²SCAN+U single point (64 atoms, 60 k-points, spin-polarised): 5 s on one H100 GPU.", "r²SCAN+U search for the lowest filling of the orbitals, 3 runs (64 atoms, 4 k-points, spin-polarised, light settings): 48 s to 3.5 min each on 4 vCPUs (Intel Xeon), summing to 6.9 min.", "r²SCAN+U relaxation (64 atoms, 16 k-points, spin-polarised, 7 steps): 2.3 min on 4 vCPUs (AMD EPYC).", "r²SCAN+U relaxation (64 atoms, 12 k-points, spin-polarised, 8 steps): 7 s on one H100 GPU.", "r²SCAN+U relaxation (64 atoms, 60 k-points, spin-polarised, 5 steps): 75 s on 16 vCPUs (AMD EPYC).", "r²SCAN+U single point with band energies, 2 runs (64 atoms, 60 k-points, spin-polarised): 52 s (bands at 56 k-points) and 2.0 min (bands at 32 k-points) on 16 vCPUs (Intel Xeon).", "Together these used 5.7 vCPU-hours and 12 s of an H100."]}}